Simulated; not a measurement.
{"formula": "Ra2ScIrO6", "space_group": "Fm-3m", "property": "Bader charges", "method": {"name": "r²SCAN, with Bader's analysis of the density", "program": "our DFT code", "known_error": "In our tests on over 100 crystals, our DFT code's and VASP's mean charges of an element differed by 0.01 e in the median, and by about 0.3 e at most, in perchlorates, where our DFT code's match a calculation with all the electrons."}, "notes": ["A Bader charge is not an oxidation state: in a salt it's usually smaller, and in an alloy it also counts how the atoms share the space.", "Our own script averages the atoms' charges, and gives any maximum of the density on a bond between two like atoms of a non-metal or metalloid to those atoms.", "Electrons between the atoms, as in an electride, count as an atom's unless the density has a maximum there.", "The values leave out spin–orbit coupling.", "The remaining notes are on the crystal's structure and ground state.", "Nearly all the compounds of Ra from which the hull is built are copies of like elements' compounds, so a missing competing phase is likelier than usual.", "Without a U, r²SCAN can turn an insulating oxide or halide with moments into a metal.", "The magnetic orders were compared without spin–orbit coupling, which is strong on Ir, and can change which is lowest.", "r²SCAN can give a metal moments that are too large, or that the real one lacks, and can choose the wrong order."], "caution": "The crystal's structure or ground state is in some doubt; see the notes after the results.", "structure": {"cell": {"a": 8.246}, "sites": [["Ra", "8c", 0.25, 0.25, 0.25], ["Sc", "4a", 0, 0, 0], ["Ir", "4b", 0.5, 0.5, 0.5], ["O", "24e", 0.2584, 0, 0]], "relaxed_in": "r²SCAN", "starting_structure": "a guess, made by putting other elements into another crystal's structure, with its cell estimated from like compounds, by learned potentials and a fit to DFT's volumes"}, "values": {"mean_charges_e": {"Ra": 1.62, "Sc": 2.07, "Ir": 1.98, "O": -1.22}, "mean_basin_volumes_Å3": {"Ra": 23.4, "Sc": 8.5, "Ir": 11.2, "O": 12.3}}, "ground_state": {"method": "r²SCAN", "program": "our DFT code", "energy_above_hull_meV_per_atom": 0, "magnetic_order": "ferromagnetic"}, "notes_on_the_results": {"notes": ["The remaining notes are on the crystal's structure and ground state.", "The Ir ions lie on a symmetry axis and, by a rough count from the net moment, may have their d level partly filled. Uniform strains that split it led to no clearly lower state, but no run started from a Jahn–Teller distortion that alternates from ion to ion. So r²SCAN could have missed a gap that needs such a distortion, or an order of the orbitals or charges.", "By the formula's charges, its Ir has four 5d electrons, and in an octahedron spin–orbit coupling usually leaves such an ion with no moment (J = 0). So the real crystal may well have no moments on Ir, and no order of them. In our tests K₂OsBr₆ and Ba₂YIrO₆ kept their moments even with the coupling, though both are really non-magnetic (Warzanowski et al., doi:10.1103/PhysRevB.108.125120, 2023; and Hammerath et al., arXiv:1707.06027, 2017)."]}, "run_times": {"this_property": ["Our DFT code, r²SCAN single point with Bader charges (10 atoms, 1,024 k-points, spin-polarised): 28 s on 4 vCPUs (Intel Xeon)."]}}